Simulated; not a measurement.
{"series": "Fe on Ga's site in different crystals, at a charge of +1, as a scatterer of heat", "what_changes": "the host, in order of its own conductivity", "about": "These values are gathered from the members' own records, and the series may have further members that aren't given here. A pair of members is compared in the methods that have both. The methods disagree on it if two put it in opposite orders, each by more than any stated margin, and it's otherwise too close to tell if one is within that margin. Signs are counted likewise. A percentage is null where the mean size is within the margin. Agreement between methods doesn't show that they're right.", "quantities": [{"quantity": "the thermal resistivity that 1e20 defects per cm³ add at 300 K, in m K/kW", "methods_and_checks": ["Each value is from VASP's force constants in that method, our T-matrix for one defect, and phono3py's Boltzmann equation, with our own sum over the three lowest branches. HSE06 and PBEsol take part of their force constants from r²SCAN, so the three aren't independent. Scattering by free carriers is left out, and for dopants that give them the measured added resistivity is typically four times r²SCAN's. For other impurities r²SCAN's is typically off by a factor of 1.6, either way. Both missed our pass mark of 1.5. Defects nearly always lower the conductivity, so the tally of signs says little here."], "members": [{"member": "β-Ga2O3", "note": "It's at 4i (0.3412, 0, 0.1853).", "r²SCAN": 2.84, "HSE06": 2.98, "PBEsol": 3.2}, {"member": "ordered InGaZnO4", "r²SCAN": 1.49, "HSE06": 1.57, "PBEsol": 1.64}, {"member": "GaN", "r²SCAN": 3.38, "HSE06": 2.44, "PBEsol": 4.71}], "agreement": {"all methods": {"on_each_member's_sign": {"agree": 3, "disagree": 0}, "on_each_pair's_order": {"agree": 2, "disagree": 1}}, "HSE06 against r²SCAN": {"on_each_member's_sign": {"agree": 3, "disagree": 0}, "on_each_pair's_order": {"agree": 2, "disagree": 1}, "mean_difference": -0.24, "mean_absolute_difference_as_percent_of_the_mean_size": 15.0, "mean_absolute_difference_in_changes_between_members_as_percent_of_their_mean_size": 57.1}, "PBEsol against r²SCAN": {"on_each_member's_sign": {"agree": 3, "disagree": 0}, "on_each_pair's_order": {"agree": 3, "disagree": 0}, "mean_difference": 0.613, "mean_absolute_difference_as_percent_of_the_mean_size": 23.9, "mean_absolute_difference_in_changes_between_members_as_percent_of_their_mean_size": 62.4}}}, {"quantity": "the fall in the conductivity, as a mean over directions, at 300 K with 1e20 defects per cm³, in per cent", "methods_and_checks": ["Each value is from VASP's force constants in that method, our T-matrix for one defect, and phono3py's Boltzmann equation, with our own sum over the three lowest branches. HSE06 and PBEsol take part of their force constants from r²SCAN, so the three aren't independent. Scattering by free carriers is left out, and for dopants that give them the measured added resistivity is typically four times r²SCAN's. For other impurities r²SCAN's is typically off by a factor of 1.6, either way. Both missed our pass mark of 1.5. Defects nearly always lower the conductivity, so the tally of signs says little here."], "members": [{"member": "β-Ga2O3", "note": "It's at 4i (0.3412, 0, 0.1853).", "r²SCAN": 5.1, "HSE06": 4.7, "PBEsol": 5.2}, {"member": "ordered InGaZnO4", "r²SCAN": 3.6, "HSE06": 3.9, "PBEsol": 3.7}, {"member": "GaN", "r²SCAN": 44.4, "HSE06": 36.4, "PBEsol": 51.0}], "agreement": {"margin": 1.0, "all methods": {"on_each_member's_sign": {"agree": 3, "disagree": 0}, "on_each_pair's_order": {"agree": 2, "disagree": 0, "too_close_to_tell": 1}}, "HSE06 against r²SCAN": {"on_each_member's_sign": {"agree": 3, "disagree": 0}, "on_each_pair's_order": {"agree": 2, "disagree": 0, "too_close_to_tell": 1}, "mean_difference": -2.7, "mean_absolute_difference_as_percent_of_the_mean_size": 16.4, "mean_absolute_difference_in_changes_between_members_as_percent_of_their_mean_size": 20.3}, "PBEsol against r²SCAN": {"on_each_member's_sign": {"agree": 3, "disagree": 0}, "on_each_pair's_order": {"agree": 3, "disagree": 0}, "mean_difference": 2.27, "mean_absolute_difference_as_percent_of_the_mean_size": 12.8, "mean_absolute_difference_in_changes_between_members_as_percent_of_their_mean_size": 15.9}}}, {"quantity": "the guest's mean stiffness against being moved alone, as a change in per cent from that of the atom that it replaces", "methods_and_checks": ["Each value is from VASP's force constants in that method, our T-matrix for one defect, and phono3py's Boltzmann equation, with our own sum over the three lowest branches. HSE06 and PBEsol take part of their force constants from r²SCAN, so the three aren't independent. Scattering by free carriers is left out, and for dopants that give them the measured added resistivity is typically four times r²SCAN's. For other impurities r²SCAN's is typically off by a factor of 1.6, either way. Both missed our pass mark of 1.5."], "members": [{"member": "β-Ga2O3", "note": "It's at 4i (0.3412, 0, 0.1853).", "r²SCAN": 65.0, "HSE06": 78.0, "PBEsol": 77.0}, {"member": "ordered InGaZnO4", "r²SCAN": 17.0, "HSE06": 24.0, "PBEsol": 19.0}, {"member": "GaN", "r²SCAN": -1.0, "HSE06": -1.0, "PBEsol": 2.0}], "agreement": {"margin": 2.0, "all methods": {"on_each_member's_sign": {"agree": 2, "disagree": 0, "too_close_to_tell": 1}, "on_each_pair's_order": {"agree": 3, "disagree": 0}}, "HSE06 against r²SCAN": {"on_each_member's_sign": {"agree": 2, "disagree": 0, "too_close_to_tell": 1}, "on_each_pair's_order": {"agree": 3, "disagree": 0}, "mean_difference": 6.67, "mean_absolute_difference_as_percent_of_the_mean_size": 24.1, "mean_absolute_difference_in_changes_between_members_as_percent_of_their_mean_size": 19.7}, "PBEsol against r²SCAN": {"on_each_member's_sign": {"agree": 2, "disagree": 0, "too_close_to_tell": 1}, "on_each_pair's_order": {"agree": 3, "disagree": 0}, "mean_difference": 5.67, "mean_absolute_difference_as_percent_of_the_mean_size": 20.5, "mean_absolute_difference_in_changes_between_members_as_percent_of_their_mean_size": 15.2}}}]}